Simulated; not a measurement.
{"formula": "La2CuSbS5", "space_group": "Ima2", "property": "electric field gradients and quadrupole couplings", "method": {"name": "r²SCAN", "program": "dft", "known_error": "In our tests on 74 crystals, 83 quadrupole couplings of various elements lay typically 10% from the measured ones, and within 25% four times in five, though small ones can be far off."}, "notes": ["The gradients are for atoms at rest. Vzz is the tensor's principal value of largest size. A coupling is the size of eQVzz/h, for the isotope's tabulated quadrupole moment Q (Stone, IAEA, INDC(NDS)-0833, 2021). A site's number counts its element's sites in the structure's order.", "Spin–orbit coupling is left out, which can move the gradients at and beside Sb. In our tests it moved some heavy elements' by next to nothing, and Bi's in Bi₂Se₃ by over half.", "The remaining notes are on the crystal's structure and ground state.", "r²SCAN puts Cu's and Ag's filled d levels too high, so such a compound's gap is typically 0.6 to 1.1 eV too narrow, and can close."], "caution": "Some of these results are doubtful; see the notes after them.", "structure": {"cell": {"a": 13.3, "b": 7.602, "c": 7.71}, "sites": [["La", "4a", 0, 0, 0], ["La", "4b", 0.25, 0.137, 0.3873], ["Cu", "4a", 0, 0, 0.5356], ["Sb", "4b", 0.25, 0.6764, 0.2223], ["S", "4b", 0.25, 0.5107, 0.4996], ["S", "8c", 0.1019, 0.6574, 0.8328], ["S", "8c", 0.1044, 0.1814, 0.672]], "relaxed_in": "r²SCAN", "starting_structure": "a calculated one from the Materials Project"}, "values": {"sites": {"La1": {"Vzz_1e21_V_per_m2": 4.59, "asymmetry": 0.34, "isotope": "139La", "quadrupole_coupling_size_MHz": 22.9, "highest_NQR_line_MHz": 4.84}, "La2": {"Vzz_1e21_V_per_m2": -3.47, "asymmetry": 0.61, "isotope": "139La", "quadrupole_coupling_size_MHz": 17.3, "highest_NQR_line_MHz": 3.56}, "Cu": {"Vzz_1e21_V_per_m2": -4.6, "asymmetry": 0.07, "Vzz_axis": "at 29° to its shortest bond (to S)", "isotope": "63Cu", "quadrupole_coupling_size_MHz": 24.5, "highest_NQR_line_MHz": 12.3}, "Sb": {"Vzz_1e21_V_per_m2": -23.2, "asymmetry": 0.2, "isotope": "121Sb", "quadrupole_coupling_size_MHz": 304, "highest_NQR_line_MHz": 90.5}, "S1": {"Vzz_1e21_V_per_m2": 8.73, "asymmetry": 0.24, "isotope": "33S", "quadrupole_coupling_size_MHz": 14.6, "highest_NQR_line_MHz": 7.39}, "S2": {"Vzz_1e21_V_per_m2": 12.7, "asymmetry": 0.08, "isotope": "33S", "quadrupole_coupling_size_MHz": 21.4, "highest_NQR_line_MHz": 10.7}, "S3": {"Vzz_1e21_V_per_m2": 2.05, "asymmetry": 0.81, "isotope": "33S", "quadrupole_coupling_size_MHz": 3.43, "highest_NQR_line_MHz": 1.89}}}, "ground_state": {"method": "r²SCAN", "program": "dft", "energy_above_hull_meV_per_atom": 2, "magnetic_order": "none"}, "notes_on_the_results": {"notes": ["By Löwdin's projections, Cu's d orbitals hold 9.75 electrons, and dxy + dx²−y² − (dxz + dyz)/2 − dz² is +0.04, with z along the axis of Vzz. These counts move charge from anions to cations, so they compare only between sites with like neighbours, and to about 0.03 electron. A positive imbalance makes Vzz more positive, but uneven p orbitals, which aren't counted, often outweigh it.", "Where the asymmetry is near 1, Vzz's sign and axis say little."]}, "run_times": {"this_property": ["r²SCAN single point with electric field gradients (18 atoms, 5×5×5 k-mesh): 28 s on 4 vCPUs (AMD EPYC).", "r²SCAN single point (18 atoms, 5×5×5 k-mesh): 45 s on 4 vCPUs (AMD EPYC).", "Together these used 4.9 vCPU-minutes."]}}